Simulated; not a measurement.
{"formula": "GdVO2(SeO3)2", "space_group": "P2_1/m", "property": "magnetic ground state among collinear orders", "method": {"name": "r²SCAN", "program": "dft", "known_error": "On compounds whose moments are Gd's in our tests, it told rightly whether a magnet has a net moment or is an antiferromagnet in 74 of 88, and gave a net moment to 14 of the 68 antiferromagnets. Its competing phases and elements may have used any of our builds. Put on one zero, their energies agreed within 0.13 meV per atom in nine of ten, but about one magnetic run in fifty ended in another state."}, "notes": ["The moments are spins alone, and a site's is that within a sphere whose radius is about 0.4 of its atom's shortest bond.", "A label such as Gd1 counts that element's sites, in the structure's order.", "The gap in r²SCAN is typically 20 to 30% too narrow, by our tests."], "caution": "Some of these results are doubtful; see the notes after them.", "values": {"magnetic_order": "ferromagnetic", "kind_of_order_is_decided_in_this_method": false, "net_moment_μB_per_formula_unit": 7.0, "magnetisation_T": 0.51, "site_moments_μB": {"Gd1": 6.87, "Gd2": 6.87}, "list_of_orders": [{"order": "spins opposed in all of the Gd1–Gd1 pairs at 4.06 Å, none of the Gd1–Gd2 pairs at 4.67 Å and all of the Gd2–Gd2 pairs at 10.57 Å", "energy_meV_per_magnetic_atom": -0.1}, {"order": "spins opposed in all of the Gd1–Gd1 pairs at 4.06 Å, none of the Gd1–Gd2 pairs at 4.67 Å and none of the Gd2–Gd2 pairs at 10.57 Å", "energy_meV_per_magnetic_atom": -0.1}, {"order": "spins opposed in none of the Gd1–Gd1 pairs at 4.06 Å, all of the Gd1–Gd2 pairs at 4.67 Å and none of the Gd2–Gd2 pairs at 10.57 Å", "energy_meV_per_magnetic_atom": -0.1}, {"order": "parallel spins", "energy_meV_per_magnetic_atom": 0}]}, "structure": {"cell": {"a": 6.742, "b": 6.965, "c": 13.589, "beta": 90.87}, "sites": [["Gd", "2e", 0.0782, 0.25, 0.0671], ["Gd", "2e", 0.6291, 0.25, 0.8624], ["V", "4f", 0.3785, 0.0089, 0.6182], ["Se", "2e", 0.0347, 0.25, 0.3485], ["Se", "2e", 0.1108, 0.25, 0.8393], ["Se", "2e", 0.55, 0.25, 0.1338], ["Se", "2e", 0.795, 0.25, 0.5929], ["O", "2e", 0.3087, 0.25, 0.5776], ["O", "2e", 0.3078, 0.25, 0.9178], ["O", "2e", 0.5761, 0.25, 0.3853], ["O", "2e", 0.7118, 0.25, 0.0384], ["O", "2e", 0.7955, 0.25, 0.7159], ["O", "2e", 0.9835, 0.25, 0.2281], ["O", "4f", 0.0245, 0.577, 0.1003], ["O", "4f", 0.0988, 0.5543, 0.6106], ["O", "4f", 0.3587, 0.5552, 0.4338], ["O", "4f", 0.3825, 0.0743, 0.1029], ["O", "4f", 0.4202, 0.0576, 0.733]], "relaxed_in": "r²SCAN", "starting_structure": "a measured one from the Crystallography Open Database"}, "ground_state": {"method": "r²SCAN", "program": "dft", "energy_above_hull_meV_per_atom": 0}, "notes_on_the_results": {"notes": ["By their coarse meshes of k-points, the list's energies can be several meV off.", "The lowest orders that were compared lie within 1 meV per magnetic atom of each other, so in this method the crystal would order only below about 10 K, if at all, unless other pairs of spins couple more strongly.", "The magnetic order is undecided, since the lowest states are too close to rank with confidence. One of them has opposed spins and no net moment, and the values are for another. The pairs that O bridges at over 140° are Gd–O–Gd at 4.67 Å (147°).", "This is the lowest state found from 22 collinear starts. The list's distances and energies, per Gd, are from rougher runs with fewer k-points, on the structure relaxed from parallel spins. The differences below zero are too small for those runs to tell, and the lowest had no final run. The list leaves out further states, from −0.1 up."]}}